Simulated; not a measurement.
{"formula": "Y2Bi", "space_group": "P4/nmm", "property": "optical response and colour of a metal", "method": {"name": "r²SCAN+rVV10", "program": "dft", "known_error": "In our tests on 21 metals, its reflectance near 633 nm missed the measured one by 4 percentage points in the median, but by 19 to 28 in copper, TiN and AuAl₂, and in an earlier test by 38 in VN."}, "notes": ["The spectrum is that of independent particles, without local fields or spin–orbit coupling. The free electrons' damping isn't calculated, but taken as 0.1 eV. The transitions between bands are smeared by 0.1 eV, and their lifetimes, which would smooth peaks and dips, are left out.", "A reflectance is a flat surface's at normal incidence, and the colour is that of its mirror reflection in daylight. They and ε are means over polarisations. The film is free-standing and has that mean ε, and the sunlight is AM1.5G. The sphere is far smaller than the wavelength, and a value for a range is a mean over photon energy. The dip is the lowest clear local minimum from 390 to 750 nm, and its place is only rough.", "These are the figures of the magnetic order that is given, and can change much with that order. The plasma energy and colour can be far off if the moments are false.", "The lowest plasmon is taken as the first energy at which ε₁ rises through zero with an ε₂ under 2, or under 5 if that zero is sharp. The strongest peak of energy loss can lie far higher. Over 8 eV ε₁ often grazes zero, so the plasmon can be many eV wide, and another zero could have counted. Its energy hasn't been tested against measurement."], "caution": "The crystal's structure or ground state is in some doubt; see the notes after the results.", "values": {"unscreened_plasma_energy_of_free_electrons_eV": 2.89, "least_unscreened_plasma_energy_over_polarisations_eV": 1.42, "polarisation_of_plasmon_and_onset": "across c", "lowest_plasmon_eV": 13.54, "interband_onset_eV": null, "reflectance_percent": {"450 nm": 38, "550 nm": 38, "633 nm": 38, "650 nm": 37}, "permittivity_at_633_nm": {"ε1": 6.1, "ε2": 11}, "dip_in_reflectance": {"wavelength_nm": 690, "reflectance_percent": 36}, "interband_ε2": {"0.5 eV": 15, "0.75 eV": 21, "1 eV": 20, "1.25 eV": 17, "1.5 eV": 15, "2 eV": 10, "3 eV": 12, "5 eV": 8.4}, "colour_CIELAB": {"L*": 68, "a*": 0, "b*": 0, "C*": 0}, "sunlight_absorbed_by_an_opaque_piece_percent": 56, "daylight_through_a_10_nm_film_percent": 38, "width_of_hyperbolic_range_eV": 0.1, "absorption_of_a_small_sphere_in_water_um2_per_um3": {"400 to 700 nm": 13, "700 to 1350 nm": 7.9}, "mean_interband_ε2_from_800_to_2500_nm": 18}, "structure": {"origin_choice": 2, "cell": {"a": 4.529, "c": 8.587}, "sites": [["Y", "2a", 0.75, 0.25, 0], ["Y", "2c", 0.25, 0.25, 0.3497], ["Bi", "2c", 0.25, 0.25, 0.7187]], "relaxed_in": "r²SCAN+rVV10", "starting_structure": "a calculated one from the Open Quantum Materials Database"}, "ground_state": {"method": "r²SCAN+rVV10", "program": "dft", "energy_above_hull_meV_per_atom": 1, "magnetic_order": "ferromagnetic", "kind_of_order_is_decided_in_this_method": false}, "notes_on_the_results": {"notes": ["The free electrons' plasma energy is 2.89 eV (3.4 across c and 1.4 along c). The plasmon is given for light polarised across c, where the crystal conducts best. That polarisation's ε₁ first rises through zero at 0.71 eV, but with an ε₂ of 22 that is too damped to count as a plasmon. The lowest zero that is sharp, or has little loss, is the plasmon at 13.54 eV.", "Up to 8 eV, the mean ε₂ of the transitions between bands has local peaks of 22 at 0.9 eV and 14 at 3.2 eV. For light polarised across c, the ε₂ of the transitions between bands is already over 1 at 0.3 eV, the lowest energy that is looked at, so no onset is given. A clear window, in which it stays under 1 just above the plasmon, is looked for only where the plasmon lies under 5 eV.", "At 633 nm, depending on the polarisation, it reflects 35% across c and 43% along c, a contrast of 8 points.", "Between 0.5 and 5 eV, a small sphere of it in water absorbs with its most prominent peak at 1.68 eV, where its cross-section for each volume is 12 μm² per μm³ and ε is 2.6 + 9.3i for the polarisation that absorbs most. By 5 eV that cross-section has risen further, to 55. The sphere's plasmon needs ε₁ near −3.5 and a small ε₂.", "From 0.39 eV to 0.49 eV the crystal is hyperbolic: ε₁ is negative for one polarisation and positive for another, and in both larger in size than ε₂. The loss matters least at 0.42 eV, where ε is −40 + 33i across c and 20 + 16i along c. Its lower end is set by the positive ε₁, and just beyond it ε is 17 + 17i along c. Its upper end is set by the negative ε₁, and just beyond it ε is −23 + 23i across c.", "The remaining notes are on the crystal's structure and ground state.", "Learned potentials relaxed some other structures of this formula and put them higher, and DFT didn't calculate them, so one may still be lower.", "The magnetic order is undecided, since the lowest states are too close to rank with confidence. DFT often gives a metal weak moments that the real one lacks, so this one's may not be real."]}, "run_times": {"this_property": ["r²SCAN+rVV10 single point with independent-particle optics (6 atoms, 512 k-points, 109 bands, k·p interpolation between the k-points, spin-polarised): 2.1 min on 4 vCPUs (AMD EPYC)."]}}